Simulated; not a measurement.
{"formula": "InGaBi", "space_group": "P2_1/m", "property": "relaxed structure and formation energy", "method": {"name": "r²SCAN+rVV10", "program": "dft"}, "notes": ["The values with spin–orbit coupling rest on a further run, with no atom moved. All the others leave it out.", "The hull is built from a list of measured and predicted phases of these elements, in the same method. Most of those were relaxed by a learned potential and then loosely by DFT, which in a few left the potential's cell as it was.", "Without spin–orbit coupling, which lowers free atoms of Tl, Pb, Bi and Po, the cohesive energy is too high.", "The states at the Fermi level are averaged over about 0.1 eV.", "The formation energy is relative to fcc In, α-Ga and rhombohedral Bi.", "Our list of phases has no other structure of this formula, so none was compared."], "caution": "Some of these results are doubtful; see the notes after them.", "values": {"formation_energy_eV_per_atom": 0.056, "energy_above_hull_meV_per_atom": 83, "cohesive_energy_eV_per_atom": 2.69, "band_gap_eV": 0.0, "states_at_fermi_level_per_eV_per_atom": 0.42, "unenhanced_sommerfeld_coefficient_mJ_per_K2_per_mol_of_atoms": 0.98, "density_g_per_cm3": 8.41, "volume_Å3_per_atom": 25.9, "magnetic_order": "none", "formation_energy_with_spin_orbit_eV_per_atom": 0.066, "band_gap_with_spin_orbit_eV": 0.0, "states_at_fermi_level_with_spin_orbit_per_eV_per_atom": 0.42, "dimensions_of_bonding": 3, "is_polar": false, "nearest_neighbours_Å": {"In–Ga": 2.83, "Ga–Bi": 2.89}, "neighbours": {"In": "2 Ga at 2.83 and 3.17 Å, 4 Bi (1 at 3.19, 2 at 3.27 and 1 at 3.43 Å) and 2 In at 3.24 Å", "Ga": "2 In at 2.83 and 3.17 Å, 4 Bi (1 at 2.89, 1 at 2.97 and 2 at 3.08 Å) and 2 Ga at 3.16 Å", "Bi": "4 Ga (1 at 2.89, 1 at 2.97 and 2 at 3.08 Å) and 4 In (1 at 3.19, 2 at 3.27 and 1 at 3.43 Å)"}, "lowest_mixture_of_other_formulas": [{"formula": "InBi", "space_group": "F-43m", "share_of_atoms": 0.667, "formation_energy_eV_per_atom": -0.04, "structure_is_from": "the Materials Project"}, {"formula": "Ga", "share_of_atoms": 0.333}], "energy_above_that_mixture_meV_per_atom": 83}, "structure": {"cell": {"a": 4.311, "b": 5.485, "c": 6.782, "beta": 104.28}, "sites": [["In", "2e", 0.1497, 0.25, 0.1104], ["Ga", "2e", 0.8281, 0.25, 0.4273], ["Bi", "2e", 0.4573, 0.25, 0.7288]], "relaxed_in": "r²SCAN+rVV10", "before_relaxation": {"source": "a calculated one from the Alexandria database", "space_group": "P2_1/m", "cell": {"a": 4.645, "b": 4.928, "c": 7.461, "beta": 107.11}, "sites": [["In", "2e", 0.0823, 0.25, 0.1601], ["Ga", "2e", 0.7545, 0.25, 0.4915], ["Bi", "2e", 0.3918, 0.25, 0.7733]]}}, "notes_on_the_results": {"notes": ["DFT reaches this structure both by itself and after a learned potential has taken the relaxation's first steps. No distortion of lower symmetry was looked for, except any that an order of spins or orbitals brings, so the crystal may be unstable against one.", "The crystal's relaxation moved far from the starting structure.", "The InBi in the mixture lies 13 meV per atom below a measured form, which is in space group P4/nmm (COD 9008957).", "No lower state came from starting with parallel or opposed spins."], "on_the_method": {"known_error": "On compounds with a large volume per atom in our tests, it missed measured formation enthalpies by 0.06 eV per atom and volumes by 1.7% on average. Its competing phases and elements may have used any of our builds. Put on one zero, their energies agreed within 0.13 meV per atom in nine of ten, but about one magnetic run in fifty ended in another state."}}, "run_times": {"relaxation_and_ground_state": ["The learned potential PET-MAD, first guess at the structure, which DFT may not use (6 atoms): 12 s on 4 vCPUs (AMD EPYC).", "r²SCAN+rVV10 single point, 6 runs (6 atoms): from 10 s to 13 s (both of those: 60 k-points, spin-polarised) on 4 vCPUs (AMD EPYC), summing to 69 s.", "r²SCAN+rVV10 single point, 8 runs: from 7 s (12 atoms, 120 k-points, spin-polarised, light settings) to 11 s (6 atoms, 216 k-points, spin-polarised, light settings) on 16 vCPUs (AMD EPYC), summing to 72 s.", "r²SCAN+rVV10 relaxation, 2 runs (6 atoms, 7 steps): 14 s (270 k-points) and 22 s (588 k-points) on 16 vCPUs (AMD EPYC).", "r²SCAN+rVV10 relaxation, 3 runs (6 atoms, 90 k-points): from 17 s (7 steps) to 31 s (14 steps) on 4 vCPUs (AMD EPYC), summing to 78 s.", "r²SCAN+rVV10 single point with band energies (6 atoms, 270 k-points, bands at 416 k-points): 10 s on 16 vCPUs (AMD EPYC).", "r²SCAN+rVV10 single point with density of states (6 atoms, 126 k-points, 1,008-point k-mesh for the density of states): 8 s on 16 vCPUs (AMD EPYC).", "r²SCAN+rVV10+SOC single point with density of states (6 atoms, 126 k-points, 1,008-point k-mesh for the density of states): 20 s on 16 vCPUs (AMD EPYC).", "Together these used 50 vCPU-minutes."]}}